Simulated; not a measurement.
{"material": "amorphous Y₀.₇B₀.₃O₁.₅ on 4H-SiC", "family": "amorphous insulators on GaN and silicon carbide", "design": {"channel": "4H-SiC", "host": "Y", "guest": "B", "share": 0.3, "nitrogen": 0}, "what": "one periodic stack of amorphous Y₀.₇B₀.₃O₁.₅ and 4H-SiC(0001), with two interfaces", "formula": "Y28B12C120H24O72Si120", "method": "Quenched from the melt with the learned potential PET-MAD, and partly relaxed in r²SCAN with the channel's inner planes held. The barriers use this stack's line-up, HSE06 edges for the channel, and dielectric-dependent PBE0 edges for the vibrating glass. The channel is two mirrored halves, whose backs are capped with hydrogen and face each other across a gap.", "check_against_measurements": {"summary": "Barriers for holes were compared with 18 photoemission values from three groups, mostly of simple oxides on GaN. A change of insulator within one group's values was 0.63 eV off, against 1.03 eV for predicting no change, but among the metal oxides alone it was hardly better than predicting no change. Barriers for electrons failed the same check (1.6 eV off, no better than no change), and oxynitrides, the interface's own dipole and the other properties are unchecked.", "properties": {"barrier for holes": {"bar": "missed, with an error in a change of 0.63 eV, where 0.5 was allowed and predicting no change gives 1.03", "least_change_taken_as_resolved": "0.65 eV"}}, "failed": {"barrier for electrons": "an error in a change of 1.63 eV, against a bar of 0.50 and 1.60 for predicting no change"}}, "known_limit": "Against 12 measured cases on GaN and SiC, ten of this method's conduction edges were within about 0.8 eV, as often high as low. MgO's was about 3 eV too low, and that of an oxide of Al and Ti 1.5 eV too high. So a change in the barrier for electrons between insulators was no better than predicting none.", "caveats": ["By our own rule, a cell is partly crystallised if its cations' strongest Bragg peak is over half a perfect crystal's. Glassy ones have 0.15 to 0.4 of it, and some lie between.", "The hybrid's gaps of these glasses can miss those of real films by about 2 eV either way. Silica's is 9.9 eV against a measured 8.9 (Afanas'ev and Stesmans, 2000), and MgO's barriers on GaN are 2.3 eV for holes and 0.1 for electrons, against a measured 1.2 and 2.8 (Supardan and colleagues, 2019)."], "quench_ps": 13.8, "partly_crystallised": false, "strongest_bragg_peak_of_the_cations": 0.308, "barriers_ev": {"electrons": 0.418, "holes": 2.936}, "r2scan_gap_at_one_k_point_ev": 1.347, "largest_force_left_ev_angstrom": 0.453, "structure_from_learned_potential": {"lattice_angstrom": [[9.228, 5.328, 0.0], [-9.228, 5.328, 0.0], [0.0, 0.0, 45.842]], "sites_fractional": [["Si", 0.0025, 0.4993, 0.5982], ["Si", 0.1629, 0.8294, 0.5984], ["Si", 0.001, 0.0014, 0.6003], ["Si", 0.162, 0.3312, 0.5987], ["Si", 0.3381, 0.6769, 0.5981], ["Si", 0.3352, 0.17, 0.5989], ["Si", 0.4997, 0.5019, 0.5997], ["Si", 0.6674, 0.835, 0.5987], ["Si", 0.5004, 0.0083, 0.5971], ["Si", 0.6727, 0.3386, 0.5986], ["Si", 0.8326, 0.6698, 0.5998], ["Si", 0.8297, 0.1677, 0.5976], ["C", 0.1683, 0.6678, 0.5842], ["C", 0.329, 0.0004, 0.5846], ["C", 0.1667, 0.1672, 0.5853], ["C", 0.3323, 0.5023, 0.586], ["C", 0.5038, 0.8398, 0.584], ["C", 0.5017, 0.3364, 0.5852], ["C", 0.6655, 0.6669, 0.5852], ["C", 0.8349, 0.0007, 0.5851], ["C", 0.6672, 0.1715, 0.5833], ["C", 0.8372, 0.5056, 0.5848], ["C", 0.9986, 0.8351, 0.5852], ["C", 0.9991, 0.3325, 0.5838], ["Si", 0.167, 0.6669, 0.5431], ["Si", 0.3321, 0.0, 0.5432], ["Si", 0.1663, 0.1663, 0.5435], ["Si", 0.333, 0.5003, 0.5437], ["Si", 0.5008, 0.8345, 0.543], ["Si", 0.5003, 0.3339, 0.5436], ["Si", 0.6664, 0.6663, 0.5435], ["Si", 0.8338, 0.9998, 0.5435], ["Si", 0.6669, 0.1678, 0.5428], ["Si", 0.834, 0.5012, 0.5435], ["Si", 0.9995, 0.8337, 0.5436], ["Si", 0.9998, 0.3332, 0.543], ["C", 0.1667, 0.5, 0.5293], ["C", 0.3333, 0.8333, 0.5293], ["C", 0.1667, 1.0, 0.5293], ["C", 0.3333, 0.3333, 0.5293], ["C", 0.5, 0.6667, 0.5293], ["C", 0.5, 0.1667, 0.5293], ["C", 0.6667, 0.5, 0.5293], ["C", 0.8333, 0.8333, 0.5293], ["C", 0.6667, 1.0, 0.5293], ["C", 0.8333, 0.3333, 0.5293], ["C", 0.0, 0.6667, 0.5293], ["C", 0.0, 0.1667, 0.5293], ["Si", 0.1667, 0.5, 0.4879], ["Si", 0.3333, 0.8333, 0.4879], ["Si", 0.1667, 1.0, 0.4879], ["Si", 0.3333, 0.3333, 0.4879], ["Si", 0.5, 0.6667, 0.4879], ["Si", 0.5, 0.1667, 0.4879], ["Si", 0.6667, 0.5, 0.4879], ["Si", 0.8333, 0.8333, 0.4879], ["Si", 0.6667, 1.0, 0.4879], ["Si", 0.8333, 0.3333, 0.4879], ["Si", 0.0, 0.6667, 0.4879], ["Si", 0.0, 0.1667, 0.4879], ["C", 0.1667, 0.6667, 0.4742], ["C", 0.3333, 0.0, 0.4742], ["C", 0.1667, 0.1667, 0.4742], ["C", 0.3333, 0.5, 0.4742], ["C", 0.5, 0.8333, 0.4742], ["C", 0.5, 0.3333, 0.4742], ["C", 0.6667, 0.6667, 0.4742], ["C", 0.8333, 0.0, 0.4742], ["C", 0.6667, 0.1667, 0.4742], ["C", 0.8333, 0.5, 0.4742], ["C", 0.0, 0.8333, 0.4742], ["C", 0.0, 0.3333, 0.4742], ["Si", 0.1667, 0.6667, 0.433], ["Si", 0.3333, 0.0, 0.433], ["Si", 0.1667, 0.1667, 0.433], ["Si", 0.3333, 0.5, 0.433], ["Si", 0.5, 0.8333, 0.433], ["Si", 0.5, 0.3333, 0.433], ["Si", 0.6667, 0.6667, 0.433], ["Si", 0.8333, 0.0, 0.433], ["Si", 0.6667, 0.1667, 0.433], ["Si", 0.8333, 0.5, 0.433], ["Si", 0.0, 0.8333, 0.433], ["Si", 0.0, 0.3333, 0.433], ["C", 1.0, 0.5, 0.4194], ["C", 0.1667, 0.8333, 0.4194], ["C", 0.0, 0.0, 0.4194], ["C", 0.1667, 0.3333, 0.4194], ["C", 0.3333, 0.6667, 0.4194], ["C", 0.3333, 0.1667, 0.4194], ["C", 0.5, 0.5, 0.4194], ["C", 0.6667, 0.8333, 0.4194], ["C", 0.5, 1.0, 0.4194], ["C", 0.6667, 0.3333, 0.4194], ["C", 0.8333, 0.6667, 0.4194], ["C", 0.8333, 0.1667, 0.4194], ["Si", 1.0, 0.5, 0.3781], ["Si", 0.1667, 0.8333, 0.3781], ["Si", 0.0, 0.0, 0.3781], ["Si", 0.1667, 0.3333, 0.3781], ["Si", 0.3333, 0.6667, 0.3781], ["Si", 0.3333, 0.1667, 0.3781], ["Si", 0.5, 0.5, 0.3781], ["Si", 0.6667, 0.8333, 0.3781], ["Si", 0.5, 1.0, 0.3781], ["Si", 0.6667, 0.3333, 0.3781], ["Si", 0.8333, 0.6667, 0.3781], ["Si", 0.8333, 0.1667, 0.3781], ["C", 0.1667, 0.6667, 0.3643], ["C", 0.3333, 0.0, 0.3643], ["C", 0.1667, 0.1667, 0.3643], ["C", 0.3333, 0.5, 0.3643], ["C", 0.5, 0.8333, 0.3643], ["C", 0.5, 0.3333, 0.3643], ["C", 0.6667, 0.6667, 0.3643], ["C", 0.8333, 0.0, 0.3643], ["C", 0.6667, 0.1667, 0.3643], ["C", 0.8333, 0.5, 0.3643], ["C", 0.0, 0.8333, 0.3643], ["C", 0.0, 0.3333, 0.3643], ["H", 0.1667, 0.6667, 0.341], ["H", 0.3333, 0.0, 0.341], ["H", 0.1667, 0.1667, 0.341], ["H", 0.3333, 0.5, 0.341], ["H", 0.5, 0.8333, 0.341], ["H", 0.5, 0.3333, 0.341], ["H", 0.6667, 0.6667, 0.341], ["H", 0.8333, 0.0, 0.341], ["H", 0.6667, 0.1667, 0.341], ["H", 0.8333, 0.5, 0.341], ["H", 0.0, 0.8333, 0.341], ["H", 0.0, 0.3333, 0.341], ["Si", 0.9946, 0.4993, 0.999], ["Si", 0.1653, 0.8335, 0.0071], ["Si", 0.9953, 0.0053, 0.9985], ["Si", 0.17, 0.3402, 0.9964], ["Si", 0.3331, 0.6695, 0.9999], ["Si", 0.3365, 0.1705, 0.9975], ["Si", 0.5032, 0.5024, 0.0001], ["Si", 0.6679, 0.8313, 0.0024], ["Si", 0.5028, 0.9969, 1.0], ["Si", 0.6671, 0.3296, 0.9989], ["Si", 0.8289, 0.6617, 0.9981], ["Si", 0.8336, 0.1623, 0.0002], ["C", 0.1635, 0.6653, 0.0139], ["C", 0.3347, 0.0016, 0.0125], ["C", 0.168, 0.1697, 0.011], ["C", 0.3334, 0.5023, 0.013], ["C", 0.4988, 0.8321, 0.0147], ["C", 0.5006, 0.3319, 0.0132], ["C", 0.6687, 0.6654, 0.0147], ["C", 0.8338, 0.9997, 0.0155], ["C", 0.667, 0.1641, 0.0135], ["C", 0.8311, 0.4981, 0.0136], ["C", 0.9979, 0.8355, 0.0115], ["C", 0.001, 0.3346, 0.0121], ["Si", 0.1659, 0.6656, 0.0556], ["Si", 0.3343, 0.0013, 0.0552], ["Si", 0.1671, 0.1684, 0.0536], ["Si", 0.3333, 0.5001, 0.0543], ["Si", 0.5, 0.833, 0.0553], ["Si", 0.5001, 0.3333, 0.0544], ["Si", 0.6669, 0.6656, 0.0551], ["Si", 0.8338, 0.0005, 0.0556], ["Si", 0.6672, 0.1663, 0.0547], ["Si", 0.8321, 0.499, 0.0545], ["Si", 0.9986, 0.8338, 0.0549], ["Si", 0.0003, 0.3334, 0.054], ["C", 0.1667, 0.5, 0.0685], ["C", 0.3333, 0.8333, 0.0685], ["C", 0.1667, 1.0, 0.0685], ["C", 0.3333, 0.3333, 0.0685], ["C", 0.5, 0.6667, 0.0685], ["C", 0.5, 0.1667, 0.0685], ["C", 0.6667, 0.5, 0.0685], ["C", 0.8333, 0.8333, 0.0685], ["C", 0.6667, 1.0, 0.0685], ["C", 0.8333, 0.3333, 0.0685], ["C", 0.0, 0.6667, 0.0685], ["C", 0.0, 0.1667, 0.0685], ["Si", 0.1667, 0.5, 0.1098], ["Si", 0.3333, 0.8333, 0.1098], ["Si", 0.1667, 1.0, 0.1098], ["Si", 0.3333, 0.3333, 0.1098], ["Si", 0.5, 0.6667, 0.1098], ["Si", 0.5, 0.1667, 0.1098], ["Si", 0.6667, 0.5, 0.1098], ["Si", 0.8333, 0.8333, 0.1098], ["Si", 0.6667, 1.0, 0.1098], ["Si", 0.8333, 0.3333, 0.1098], ["Si", 0.0, 0.6667, 0.1098], ["Si", 0.0, 0.1667, 0.1098], ["C", 0.1667, 0.6667, 0.1236], ["C", 0.3333, 0.0, 0.1236], ["C", 0.1667, 0.1667, 0.1236], ["C", 0.3333, 0.5, 0.1236], ["C", 0.5, 0.8333, 0.1236], ["C", 0.5, 0.3333, 0.1236], ["C", 0.6667, 0.6667, 0.1236], ["C", 0.8333, 0.0, 0.1236], ["C", 0.6667, 0.1667, 0.1236], ["C", 0.8333, 0.5, 0.1236], ["C", 0.0, 0.8333, 0.1236], ["C", 0.0, 0.3333, 0.1236], ["Si", 0.1667, 0.6667, 0.1648], ["Si", 0.3333, 0.0, 0.1648], ["Si", 0.1667, 0.1667, 0.1648], ["Si", 0.3333, 0.5, 0.1648], ["Si", 0.5, 0.8333, 0.1648], ["Si", 0.5, 0.3333, 0.1648], ["Si", 0.6667, 0.6667, 0.1648], ["Si", 0.8333, 0.0, 0.1648], ["Si", 0.6667, 0.1667, 0.1648], ["Si", 0.8333, 0.5, 0.1648], ["Si", 0.0, 0.8333, 0.1648], ["Si", 0.0, 0.3333, 0.1648], ["C", 1.0, 0.5, 0.1784], ["C", 0.1667, 0.8333, 0.1784], ["C", 0.0, 0.0, 0.1784], ["C", 0.1667, 0.3333, 0.1784], ["C", 0.3333, 0.6667, 0.1784], ["C", 0.3333, 0.1667, 0.1784], ["C", 0.5, 0.5, 0.1784], ["C", 0.6667, 0.8333, 0.1784], ["C", 0.5, 1.0, 0.1784], ["C", 0.6667, 0.3333, 0.1784], ["C", 0.8333, 0.6667, 0.1784], ["C", 0.8333, 0.1667, 0.1784], ["Si", 1.0, 0.5, 0.2197], ["Si", 0.1667, 0.8333, 0.2197], ["Si", 0.0, 0.0, 0.2197], ["Si", 0.1667, 0.3333, 0.2197], ["Si", 0.3333, 0.6667, 0.2197], ["Si", 0.3333, 0.1667, 0.2197], ["Si", 0.5, 0.5, 0.2197], ["Si", 0.6667, 0.8333, 0.2197], ["Si", 0.5, 1.0, 0.2197], ["Si", 0.6667, 0.3333, 0.2197], ["Si", 0.8333, 0.6667, 0.2197], ["Si", 0.8333, 0.1667, 0.2197], ["C", 0.1667, 0.6667, 0.2335], ["C", 0.3333, 0.0, 0.2335], ["C", 0.1667, 0.1667, 0.2335], ["C", 0.3333, 0.5, 0.2335], ["C", 0.5, 0.8333, 0.2335], ["C", 0.5, 0.3333, 0.2335], ["C", 0.6667, 0.6667, 0.2335], ["C", 0.8333, 0.0, 0.2335], ["C", 0.6667, 0.1667, 0.2335], ["C", 0.8333, 0.5, 0.2335], ["C", 0.0, 0.8333, 0.2335], ["C", 0.0, 0.3333, 0.2335], ["H", 0.1667, 0.6667, 0.2568], ["H", 0.3333, 0.0, 0.2568], ["H", 0.1667, 0.1667, 0.2568], ["H", 0.3333, 0.5, 0.2568], ["H", 0.5, 0.8333, 0.2568], ["H", 0.5, 0.3333, 0.2568], ["H", 0.6667, 0.6667, 0.2568], ["H", 0.8333, 0.0, 0.2568], ["H", 0.6667, 0.1667, 0.2568], ["H", 0.8333, 0.5, 0.2568], ["H", 0.0, 0.8333, 0.2568], ["H", 0.0, 0.3333, 0.2568], ["O", 0.5831, 0.3631, 0.9126], ["O", 0.9752, 0.4272, 0.7946], ["Y", 0.8023, 0.2426, 0.8223], ["Y", 0.4258, 0.5544, 0.7303], ["B", 0.4821, 0.0605, 0.707], ["O", 0.8256, 0.8377, 0.7186], ["O", 0.3512, 0.3679, 0.6949], ["Y", 0.3726, 0.366, 0.9335], ["Y", 0.2472, 0.7658, 0.7194], ["O", 0.5874, 0.7614, 0.7568], ["O", 0.832, 0.6787, 0.636], ["O", 0.6723, 0.3167, 0.9635], ["B", 0.701, 0.2073, 0.766], ["B", 0.4051, 0.5715, 0.8898], ["O", 0.7932, 0.2379, 0.7425], ["Y", 0.036, 0.9165, 0.7345], ["O", 0.1839, 0.3416, 0.7983], ["Y", 0.1508, 0.5417, 0.9297], ["O", 0.1657, 0.5801, 0.6865], ["B", 0.986, 0.3671, 0.8804], ["O", 0.5075, 0.5036, 0.9651], ["O", 0.3491, 0.1274, 0.8941], ["O", 0.9084, 0.6936, 0.8929], ["O", 0.6141, 0.5477, 0.7577], ["O", 0.1251, 0.454, 0.8706], ["Y", 0.2997, 0.4913, 0.8353], ["O", 0.0488, 0.3302, 0.7015], ["O", 0.2101, 0.8451, 0.8316], ["O", 0.8077, 0.9946, 0.9234], ["O", 0.3728, 0.9745, 0.6875], ["O", 0.2366, 0.1189, 0.8486], ["Y", 0.0288, 0.8984, 0.8315], ["O", 0.8782, 0.0177, 0.8098], ["O", 0.996, 0.5107, 0.9635], ["O", 0.011, 0.4969, 0.6334], ["O", 0.9684, 0.0112, 0.9632], ["B", 0.2367, 0.0588, 0.875], ["O", 0.5352, 0.9718, 0.9016], ["O", 0.701, 0.5263, 0.6897], ["B", 0.6346, 0.674, 0.7705], ["O", 0.2775, 0.2986, 0.7435], ["O", 0.5455, 0.2101, 0.7057], ["O", 0.1453, 0.737, 0.9073], ["O", 0.3398, 0.1755, 0.6352], ["O", 0.6775, 0.3303, 0.8374], ["O", 0.512, 0.9766, 0.7254], ["Y", 0.7235, 0.4078, 0.727], ["O", 0.1519, 0.3221, 0.6349], ["Y", 0.7587, 0.0033, 0.879], ["Y", 0.5061, 0.1394, 0.9303], ["O", 0.01, 0.0074, 0.6372], ["O", 0.6713, 0.8332, 0.9678], ["Y", 0.5149, 0.3405, 0.8653], ["O", 0.3223, 0.6848, 0.9648], ["O", 0.0765, 0.809, 0.696], ["O", 0.6131, 0.9862, 0.8422], ["O", 0.6595, 0.3083, 0.7733], ["O", 0.8347, 0.1387, 0.9648], ["O", 0.1468, 0.8039, 0.7559], ["O", 0.184, 0.3589, 0.9605], ["B", 0.8068, 0.7043, 0.8726], ["O", 0.9323, 0.6859, 0.8101], ["O", 0.1151, 0.9207, 0.8813], ["Y", 0.5292, 0.34, 0.6628], ["O", 0.6827, 0.3505, 0.6339], ["O", 0.2413, 0.5744, 0.7458], ["Y", 0.3057, 0.5108, 0.6596], ["B", 0.0483, 0.4572, 0.6983], ["Y", 0.0588, 0.351, 0.7588], ["B", 0.8644, 0.0394, 0.9505], ["Y", 0.7079, 0.5142, 0.8092], ["O", 0.6701, 0.0887, 0.7831], ["O", 0.3509, 0.1753, 0.9616], ["Y", 0.5357, 0.8973, 0.6609], ["O", 0.6754, 0.7061, 0.7988], ["O", 0.4395, 0.6786, 0.8702], ["B", 0.2633, 0.2569, 0.714], ["O", 0.8225, 0.1646, 0.6327], ["O", 0.4986, 0.9894, 0.9644], ["Y", 0.9574, 0.1581, 0.6632], ["O", 0.172, 0.1167, 0.7049], ["O", 0.8306, 0.6532, 0.9634], ["O", 0.6998, 0.5799, 0.8615], ["O", 0.8915, 0.2346, 0.8663], ["Y", 0.7319, 0.9843, 0.7313], ["O", 0.3555, 0.6973, 0.634], ["O", 0.4936, 0.5002, 0.6364], ["Y", 0.5229, 0.8238, 0.9375], ["Y", 0.6034, 0.8689, 0.8034], ["Y", 0.3022, 0.2412, 0.7914], ["Y", 0.3837, 0.8521, 0.8581], ["Y", 0.1933, 0.9893, 0.6627], ["O", 0.6658, 0.8307, 0.6346], ["Y", 0.7236, 0.7388, 0.6744], ["O", 0.834, 0.8404, 0.8647], ["O", 0.9442, 0.0882, 0.7588], ["O", 0.3842, 0.5896, 0.9187], ["Y", 0.129, 0.6817, 0.7964], ["O", 0.1454, 0.8127, 0.6343], ["O", 0.3793, 0.436, 0.8819], ["B", 0.965, 0.046, 0.7861], ["O", 0.4978, 0.0219, 0.632], ["O", 0.4925, 0.6851, 0.6902], ["O", 0.0859, 0.0238, 0.7875], ["O", 0.3655, 0.7103, 0.8161], ["B", 0.0623, 0.7842, 0.8949], ["O", 0.4537, 0.4047, 0.8212], ["O", 0.9349, 0.4777, 0.7063], ["Y", 0.9629, 0.6149, 0.6633], ["O", 0.9396, 0.4048, 0.9057], ["O", 0.7503, 0.9967, 0.6852], ["Y", 0.8075, 0.4967, 0.9315]]}, "structure_after_r2scan": {"lattice_angstrom": [[9.228, 5.328, 0.0], [-9.228, 5.328, 0.0], [0.0, 0.0, 45.842]], "sites_fractional": [["Si", 0.002, 0.4977, 0.5978], ["Si", 0.1623, 0.8277, 0.598], ["Si", 0.0003, 0.9998, 0.5997], ["Si", 0.161, 0.3293, 0.5983], ["Si", 0.3366, 0.6738, 0.5978], ["Si", 0.3338, 0.167, 0.5983], ["Si", 0.499, 0.4998, 0.5992], ["Si", 0.6668, 0.8329, 0.5982], ["Si", 0.4998, 0.006, 0.5968], ["Si", 0.6723, 0.3367, 0.598], ["Si", 0.8322, 0.6682, 0.5992], ["Si", 0.8294, 0.1663, 0.5971], ["C", 0.1678, 0.6663, 0.584], ["C", 0.3287, 0.9985, 0.5844], ["C", 0.1663, 0.1659, 0.585], ["C", 0.3316, 0.5003, 0.5859], ["C", 0.5028, 0.8376, 0.584], ["C", 0.5009, 0.3343, 0.5851], ["C", 0.6649, 0.6652, 0.585], ["C", 0.8342, 0.9992, 0.585], ["C", 0.6666, 0.1696, 0.5832], ["C", 0.8367, 0.504, 0.5846], ["C", 0.9983, 0.8337, 0.585], ["C", 0.9984, 0.3311, 0.5836], ["Si", 0.1669, 0.6667, 0.543], ["Si", 0.332, 0.9995, 0.5431], ["Si", 0.1662, 0.166, 0.5434], ["Si", 0.3328, 0.4998, 0.5436], ["Si", 0.5007, 0.8342, 0.543], ["Si", 0.5001, 0.3335, 0.5434], ["Si", 0.6663, 0.666, 0.5434], ["Si", 0.8337, 0.9996, 0.5434], ["Si", 0.6668, 0.1674, 0.5426], ["Si", 0.834, 0.501, 0.5433], ["Si", 0.9994, 0.8335, 0.5434], ["Si", 0.9997, 0.3329, 0.5429], ["C", 0.1667, 0.5, 0.5293], ["C", 0.3333, 0.8333, 0.5293], ["C", 0.1667, 1.0, 0.5293], ["C", 0.3333, 0.3333, 0.5293], ["C", 0.5, 0.6667, 0.5293], ["C", 0.5, 0.1667, 0.5293], ["C", 0.6667, 0.5, 0.5293], ["C", 0.8333, 0.8333, 0.5293], ["C", 0.6667, 1.0, 0.5293], ["C", 0.8333, 0.3333, 0.5293], ["C", 0.0, 0.6667, 0.5293], ["C", 0.0, 0.1667, 0.5293], ["Si", 0.1667, 0.5, 0.4879], ["Si", 0.3333, 0.8333, 0.4879], ["Si", 0.1667, 1.0, 0.4879], ["Si", 0.3333, 0.3333, 0.4879], ["Si", 0.5, 0.6667, 0.4879], ["Si", 0.5, 0.1667, 0.4879], ["Si", 0.6667, 0.5, 0.4879], ["Si", 0.8333, 0.8333, 0.4879], ["Si", 0.6667, 1.0, 0.4879], ["Si", 0.8333, 0.3333, 0.4879], ["Si", 0.0, 0.6667, 0.4879], ["Si", 0.0, 0.1667, 0.4879], ["C", 0.1667, 0.6667, 0.4742], ["C", 0.3333, 0.0, 0.4742], ["C", 0.1667, 0.1667, 0.4742], ["C", 0.3333, 0.5, 0.4742], ["C", 0.5, 0.8333, 0.4742], ["C", 0.5, 0.3333, 0.4742], ["C", 0.6667, 0.6667, 0.4742], ["C", 0.8333, 0.0, 0.4742], ["C", 0.6667, 0.1667, 0.4742], ["C", 0.8333, 0.5, 0.4742], ["C", 0.0, 0.8333, 0.4742], ["C", 0.0, 0.3333, 0.4742], ["Si", 0.1667, 0.6667, 0.433], ["Si", 0.3333, 0.0, 0.433], ["Si", 0.1667, 0.1667, 0.433], ["Si", 0.3333, 0.5, 0.433], ["Si", 0.5, 0.8333, 0.433], ["Si", 0.5, 0.3333, 0.433], ["Si", 0.6667, 0.6667, 0.433], ["Si", 0.8333, 0.0, 0.433], ["Si", 0.6667, 0.1667, 0.433], ["Si", 0.8333, 0.5, 0.433], ["Si", 0.0, 0.8333, 0.433], ["Si", 0.0, 0.3333, 0.433], ["C", 1.0, 0.5, 0.4194], ["C", 0.1667, 0.8333, 0.4194], ["C", 0.0, 0.0, 0.4194], ["C", 0.1667, 0.3333, 0.4194], ["C", 0.3333, 0.6667, 0.4194], ["C", 0.3333, 0.1667, 0.4194], ["C", 0.5, 0.5, 0.4194], ["C", 0.6667, 0.8333, 0.4194], ["C", 0.5, 1.0, 0.4194], ["C", 0.6667, 0.3333, 0.4194], ["C", 0.8333, 0.6667, 0.4194], ["C", 0.8333, 0.1667, 0.4194], ["Si", 1.0, 0.5, 0.3781], ["Si", 0.1667, 0.8333, 0.3781], ["Si", 0.0, 0.0, 0.3781], ["Si", 0.1667, 0.3333, 0.3781], ["Si", 0.3333, 0.6667, 0.3781], ["Si", 0.3333, 0.1667, 0.3781], ["Si", 0.5, 0.5, 0.3781], ["Si", 0.6667, 0.8333, 0.3781], ["Si", 0.5, 1.0, 0.3781], ["Si", 0.6667, 0.3333, 0.3781], ["Si", 0.8333, 0.6667, 0.3781], ["Si", 0.8333, 0.1667, 0.3781], ["C", 0.1667, 0.6667, 0.3643], ["C", 0.3333, 0.0, 0.3643], ["C", 0.1667, 0.1667, 0.3643], ["C", 0.3333, 0.5, 0.3643], ["C", 0.5, 0.8333, 0.3643], ["C", 0.5, 0.3333, 0.3643], ["C", 0.6667, 0.6667, 0.3643], ["C", 0.8333, 0.0, 0.3643], ["C", 0.6667, 0.1667, 0.3643], ["C", 0.8333, 0.5, 0.3643], ["C", 0.0, 0.8333, 0.3643], ["C", 0.0, 0.3333, 0.3643], ["H", 0.1667, 0.6667, 0.341], ["H", 0.3333, 0.0, 0.341], ["H", 0.1667, 0.1667, 0.341], ["H", 0.3333, 0.5, 0.341], ["H", 0.5, 0.8333, 0.341], ["H", 0.5, 0.3333, 0.341], ["H", 0.6667, 0.6667, 0.341], ["H", 0.8333, 0.0, 0.341], ["H", 0.6667, 0.1667, 0.341], ["H", 0.8333, 0.5, 0.341], ["H", 0.0, 0.8333, 0.341], ["H", 0.0, 0.3333, 0.341], ["Si", 0.9937, 0.4991, 0.9985], ["Si", 0.1649, 0.8326, 0.0069], ["Si", 0.9969, 0.0045, 0.9992], ["Si", 0.1685, 0.3382, 0.9967], ["Si", 0.3304, 0.6668, 0.0], ["Si", 0.3353, 0.1679, 0.9973], ["Si", 0.503, 0.5022, 0.9998], ["Si", 0.6693, 0.8316, 0.0012], ["Si", 0.5011, 0.995, 0.0001], ["Si", 0.6666, 0.3281, 0.9984], ["Si", 0.8286, 0.6615, 0.9978], ["Si", 0.8343, 0.1618, 0.9997], ["C", 0.1623, 0.6643, 0.0139], ["C", 0.3341, 0.0006, 0.0126], ["C", 0.1686, 0.1692, 0.0113], ["C", 0.3329, 0.5008, 0.0129], ["C", 0.4988, 0.8303, 0.014], ["C", 0.5005, 0.3314, 0.0126], ["C", 0.6684, 0.6657, 0.0142], ["C", 0.8335, 0.999, 0.0152], ["C", 0.6669, 0.1631, 0.013], ["C", 0.8301, 0.4972, 0.0131], ["C", 0.9974, 0.8342, 0.0117], ["C", 0.0002, 0.3342, 0.0118], ["Si", 0.1656, 0.6653, 0.0556], ["Si", 0.334, 0.0009, 0.0553], ["Si", 0.1673, 0.1682, 0.0537], ["Si", 0.3333, 0.4999, 0.0543], ["Si", 0.5003, 0.8326, 0.0549], ["Si", 0.5001, 0.3331, 0.0541], ["Si", 0.6668, 0.6657, 0.0548], ["Si", 0.8334, 0.0002, 0.0553], ["Si", 0.6673, 0.166, 0.0544], ["Si", 0.8317, 0.4987, 0.0543], ["Si", 0.9985, 0.8332, 0.055], ["Si", 0.9999, 0.3333, 0.0539], ["C", 0.1667, 0.5, 0.0685], ["C", 0.3333, 0.8333, 0.0685], ["C", 0.1667, 1.0, 0.0685], ["C", 0.3333, 0.3333, 0.0685], ["C", 0.5, 0.6667, 0.0685], ["C", 0.5, 0.1667, 0.0685], ["C", 0.6667, 0.5, 0.0685], ["C", 0.8333, 0.8333, 0.0685], ["C", 0.6667, 1.0, 0.0685], ["C", 0.8333, 0.3333, 0.0685], ["C", 0.0, 0.6667, 0.0685], ["C", 0.0, 0.1667, 0.0685], ["Si", 0.1667, 0.5, 0.1098], ["Si", 0.3333, 0.8333, 0.1098], ["Si", 0.1667, 1.0, 0.1098], ["Si", 0.3333, 0.3333, 0.1098], ["Si", 0.5, 0.6667, 0.1098], ["Si", 0.5, 0.1667, 0.1098], ["Si", 0.6667, 0.5, 0.1098], ["Si", 0.8333, 0.8333, 0.1098], ["Si", 0.6667, 1.0, 0.1098], ["Si", 0.8333, 0.3333, 0.1098], ["Si", 0.0, 0.6667, 0.1098], ["Si", 0.0, 0.1667, 0.1098], ["C", 0.1667, 0.6667, 0.1236], ["C", 0.3333, 0.0, 0.1236], ["C", 0.1667, 0.1667, 0.1236], ["C", 0.3333, 0.5, 0.1236], ["C", 0.5, 0.8333, 0.1236], ["C", 0.5, 0.3333, 0.1236], ["C", 0.6667, 0.6667, 0.1236], ["C", 0.8333, 0.0, 0.1236], ["C", 0.6667, 0.1667, 0.1236], ["C", 0.8333, 0.5, 0.1236], ["C", 0.0, 0.8333, 0.1236], ["C", 0.0, 0.3333, 0.1236], ["Si", 0.1667, 0.6667, 0.1648], ["Si", 0.3333, 0.0, 0.1648], ["Si", 0.1667, 0.1667, 0.1648], ["Si", 0.3333, 0.5, 0.1648], ["Si", 0.5, 0.8333, 0.1648], ["Si", 0.5, 0.3333, 0.1648], ["Si", 0.6667, 0.6667, 0.1648], ["Si", 0.8333, 0.0, 0.1648], ["Si", 0.6667, 0.1667, 0.1648], ["Si", 0.8333, 0.5, 0.1648], ["Si", 0.0, 0.8333, 0.1648], ["Si", 0.0, 0.3333, 0.1648], ["C", 1.0, 0.5, 0.1784], ["C", 0.1667, 0.8333, 0.1784], ["C", 0.0, 0.0, 0.1784], ["C", 0.1667, 0.3333, 0.1784], ["C", 0.3333, 0.6667, 0.1784], ["C", 0.3333, 0.1667, 0.1784], ["C", 0.5, 0.5, 0.1784], ["C", 0.6667, 0.8333, 0.1784], ["C", 0.5, 1.0, 0.1784], ["C", 0.6667, 0.3333, 0.1784], ["C", 0.8333, 0.6667, 0.1784], ["C", 0.8333, 0.1667, 0.1784], ["Si", 1.0, 0.5, 0.2197], ["Si", 0.1667, 0.8333, 0.2197], ["Si", 0.0, 0.0, 0.2197], ["Si", 0.1667, 0.3333, 0.2197], ["Si", 0.3333, 0.6667, 0.2197], ["Si", 0.3333, 0.1667, 0.2197], ["Si", 0.5, 0.5, 0.2197], ["Si", 0.6667, 0.8333, 0.2197], ["Si", 0.5, 1.0, 0.2197], ["Si", 0.6667, 0.3333, 0.2197], ["Si", 0.8333, 0.6667, 0.2197], ["Si", 0.8333, 0.1667, 0.2197], ["C", 0.1667, 0.6667, 0.2335], ["C", 0.3333, 0.0, 0.2335], ["C", 0.1667, 0.1667, 0.2335], ["C", 0.3333, 0.5, 0.2335], ["C", 0.5, 0.8333, 0.2335], ["C", 0.5, 0.3333, 0.2335], ["C", 0.6667, 0.6667, 0.2335], ["C", 0.8333, 0.0, 0.2335], ["C", 0.6667, 0.1667, 0.2335], ["C", 0.8333, 0.5, 0.2335], ["C", 0.0, 0.8333, 0.2335], ["C", 0.0, 0.3333, 0.2335], ["H", 0.1667, 0.6667, 0.2568], ["H", 0.3333, 0.0, 0.2568], ["H", 0.1667, 0.1667, 0.2568], ["H", 0.3333, 0.5, 0.2568], ["H", 0.5, 0.8333, 0.2568], ["H", 0.5, 0.3333, 0.2568], ["H", 0.6667, 0.6667, 0.2568], ["H", 0.8333, 0.0, 0.2568], ["H", 0.6667, 0.1667, 0.2568], ["H", 0.8333, 0.5, 0.2568], ["H", 0.0, 0.8333, 0.2568], ["H", 0.0, 0.3333, 0.2568], ["O", 0.5562, 0.3387, 0.9138], ["O", 0.9718, 0.4147, 0.7943], ["Y", 0.8035, 0.2373, 0.8232], ["Y", 0.4206, 0.5463, 0.7304], ["B", 0.4763, 0.0496, 0.7065], ["O", 0.8252, 0.8345, 0.7172], ["O", 0.349, 0.3604, 0.6957], ["Y", 0.37, 0.3612, 0.9346], ["Y", 0.2449, 0.7601, 0.7193], ["O", 0.5842, 0.7586, 0.7568], ["O", 0.8314, 0.6755, 0.6356], ["O", 0.6708, 0.3135, 0.9628], ["B", 0.7001, 0.2019, 0.7656], ["B", 0.4044, 0.5655, 0.8899], ["O", 0.7878, 0.2252, 0.7418], ["Y", 0.0333, 0.909, 0.7345], ["O", 0.1831, 0.3333, 0.8001], ["Y", 0.1446, 0.5234, 0.9301], ["O", 0.1677, 0.5728, 0.6871], ["B", 0.9805, 0.3636, 0.8826], ["O", 0.5076, 0.5058, 0.9646], ["O", 0.3955, 0.0992, 0.8775], ["O", 0.9544, 0.7169, 0.8962], ["O", 0.614, 0.5474, 0.7566], ["O", 0.1256, 0.4453, 0.8763], ["Y", 0.3052, 0.4882, 0.8358], ["O", 0.0478, 0.3222, 0.7019], ["O", 0.2058, 0.8324, 0.8317], ["O", 0.8515, 0.0208, 0.9215], ["O", 0.3687, 0.9612, 0.6869], ["O", 0.2385, 0.114, 0.8411], ["Y", 0.0182, 0.8793, 0.8303], ["O", 0.8734, 0.0093, 0.8107], ["O", 0.9936, 0.5111, 0.9629], ["O", 0.0114, 0.4948, 0.633], ["O", 0.9789, 0.0152, 0.9639], ["B", 0.263, 0.0552, 0.8653], ["O", 0.5534, 0.9651, 0.9035], ["O", 0.7001, 0.5185, 0.6885], ["B", 0.6343, 0.6732, 0.7699], ["O", 0.271, 0.2906, 0.7444], ["O", 0.5413, 0.1985, 0.7039], ["O", 0.203, 0.7715, 0.9006], ["O", 0.3365, 0.1689, 0.6348], ["O", 0.6954, 0.3489, 0.8358], ["O", 0.5051, 0.9692, 0.7262], ["Y", 0.721, 0.3938, 0.7241], ["O", 0.1497, 0.3191, 0.6345], ["Y", 0.764, 0.9979, 0.88], ["Y", 0.5084, 0.1286, 0.9299], ["O", 0.0089, 0.0049, 0.6368], ["O", 0.6758, 0.8359, 0.9662], ["Y", 0.5398, 0.3559, 0.8656], ["O", 0.3133, 0.6754, 0.9647], ["O", 0.0751, 0.802, 0.6961], ["O", 0.6169, 0.985, 0.843], ["O", 0.6587, 0.3054, 0.7712], ["O", 0.8409, 0.1404, 0.9642], ["O", 0.1467, 0.7979, 0.7561], ["O", 0.1801, 0.3553, 0.9605], ["B", 0.833, 0.711, 0.8803], ["O", 0.9283, 0.6723, 0.8078], ["O", 0.1375, 0.9401, 0.8786], ["Y", 0.5261, 0.3326, 0.6614], ["O", 0.6829, 0.3484, 0.6334], ["O", 0.2358, 0.5656, 0.7468], ["Y", 0.3051, 0.5045, 0.6594], ["B", 0.0491, 0.45, 0.6985], ["Y", 0.0601, 0.3394, 0.7592], ["B", 0.8851, 0.052, 0.9499], ["Y", 0.7056, 0.4998, 0.802], ["O", 0.6671, 0.088, 0.7843], ["O", 0.3472, 0.1678, 0.9611], ["Y", 0.5299, 0.8895, 0.6601], ["O", 0.6796, 0.7033, 0.7981], ["O", 0.4402, 0.675, 0.8708], ["B", 0.2608, 0.2493, 0.7149], ["O", 0.8225, 0.1631, 0.6323], ["O", 0.4925, 0.9825, 0.9644], ["Y", 0.9539, 0.1529, 0.6626], ["O", 0.1719, 0.1093, 0.7056], ["O", 0.828, 0.6529, 0.9629], ["O", 0.717, 0.5764, 0.8795], ["O", 0.89, 0.2341, 0.8675], ["Y", 0.7269, 0.9768, 0.7303], ["O", 0.3531, 0.6903, 0.6338], ["O", 0.4926, 0.4959, 0.636], ["Y", 0.5114, 0.8086, 0.9389], ["Y", 0.6002, 0.8635, 0.8042], ["Y", 0.2939, 0.224, 0.7952], ["Y", 0.386, 0.8571, 0.8612], ["Y", 0.1905, 0.9841, 0.6625], ["O", 0.6637, 0.8264, 0.6342], ["Y", 0.7191, 0.7309, 0.6732], ["O", 0.8439, 0.831, 0.8667], ["O", 0.9347, 0.0777, 0.7594], ["O", 0.3784, 0.5784, 0.9187], ["Y", 0.1312, 0.6722, 0.7958], ["O", 0.1444, 0.8106, 0.6339], ["O", 0.3836, 0.4321, 0.8811], ["B", 0.9566, 0.0344, 0.7865], ["O", 0.4975, 0.0183, 0.6318], ["O", 0.4903, 0.6768, 0.6903], ["O", 0.0742, 0.0078, 0.787], ["O", 0.3668, 0.7012, 0.8159], ["B", 0.1042, 0.8095, 0.8929], ["O", 0.4636, 0.4067, 0.821], ["O", 0.9337, 0.4697, 0.7052], ["Y", 0.9605, 0.6095, 0.6625], ["O", 0.927, 0.4074, 0.9057], ["O", 0.7438, 0.9919, 0.6845], ["Y", 0.7941, 0.4965, 0.9309]]}, "definitions": "The barrier for holes is the channel's valence edge less the insulator's, and that for electrons is the insulator's conduction edge less the channel's. By our own rule, the glass's valence edge passes over one filled level for every 20 anions, which in oxides usually puts it 0.2 to 0.7 eV under the highest, and with nitrogen can put it further. Its conduction edge passes over up to as many empty levels that are spread over fewer than ten atoms.", "run_times": ["r²SCAN and HSE06 on the channel's crystal (8 atoms): 8 s on 16 vCPUs (Intel Xeon).", "melt, quench and vibrations of the glass with PET-MAD, 6 runs (100 atoms): 1,463 to 1,581 s each on 4 vCPUs (AMD EPYC).", "r²SCAN relaxation of the glass in the DFT code, 6 runs (100 atoms): 143 to 268 s each on 16 vCPUs (AMD EPYC).", "levels of the glass in the DFT code, once with HSE06 and twice with dielectric-dependent PBE0, 6 runs (100 atoms): 179 to 656 s each on 16 vCPUs (AMD EPYC, Intel Xeon).", "melt and quench of the insulator on the channel with PET-MAD, 10 runs (280 atoms): 1,084 to 1,749 s each on 16 vCPUs (AMD EPYC, Intel Xeon).", "r²SCAN relaxation of the stack in the DFT code, 10 runs (376 atoms): 214 to 684 s each on 16 vCPUs (AMD EPYC, Intel Xeon)."]}